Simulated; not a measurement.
{"material": "amorphous B₆₀C₁₇N₁₅H₈ at 2.468 g/cm³", "family": "covalent amorphous films", "design": {"base": "B", "second": "H", "second_percent": 8, "third": "N", "third_percent": 15, "fourth": "C", "fourth_percent": 17, "packing": 87}, "nominal_atomic_percent": {"B": 60.0, "C": 17.0, "H": 8.0, "N": 15.0}, "method": "One cell of this glass, which learned potentials quenched from the melt and DFT then relaxed. One cell's values scatter about the glass's. Springs hindered gas molecules from forming while it was hot, and where there is Si they also hinder any O from bonding to C or H. The density is an input. So fast a quench leaves far more dangling bonds than a real film has, and the composition may really crystallise or unmix. VASP then calculated the cells in r²SCAN+rVV10 at one k-point, without spin. A cell counts as relaxed if no force is over 0.15 eV/Å. A learned potential proposes how the ions follow a strain or a field, and directions in which it slides are pinned. That can leave one cell's modulus a fifth too high. The moduli are Voigt's averages, an upper bound. Neighbours are counted within 0.4 Å of the sum of their covalent radii but not across four-membered rings, and their means are over the atoms other than hydrogen. The mean bond length averages each kind of bond's median, and leaves out bonds to hydrogen. The formation energy is from the elements' crystals and molecules, whose runs had their own cutoff and k-meshes, with no correction. The electrons' responses are plain r²SCAN's. The spectrum is of independent electrons on a finer mesh, with the empty bands raised by HSE06's shift. The index is at 633 nm, from ε∞ in a finite field, with that spectrum's dispersion. A defect's absorption can pull a cell's index below √ε∞.", "check_against_measurements": {"summary": "Against measurements on deposited films, at their measured densities, this method's mean error, and its root-mean-square error in a change, were: Young's modulus 15% high and 31% (9 cases, and 4 with no value); index 31% high and 76% (10 cases, and 7 with no value); dielectric constant κ 4% low and 23% (13 cases, and 1 with no value). Over amorphous materials of all sorts, they were 1% high and 2% for 50 bond lengths, and 1% high and 13% for 53 coordination numbers. The index did no better than predicting no change. No formation energy or thermal conductivity was compared.", "properties": {"Young's modulus": {"bar": "missed, with an error in a change of 31%, against a bar of 22% and 143% for predicting no change", "least_change_taken_as_resolved": "37%"}, "dielectric constant κ": {"bar": "missed, with an error in a change of 23%, against a bar of 15% and 40% for predicting no change", "least_change_taken_as_resolved": "27%"}, "mean bond length": {"bar": "missed, with an error in a change of 2.7% among films, against a bar of 2% and 22% for predicting no change", "least_change_taken_as_resolved": "4%"}, "mean coordination number": {"bar": "missed, with an error in a change of 13% (15% among films), against a bar of 10% and 69% for predicting no change", "least_change_taken_as_resolved": "17%"}}, "failed": {"refractive index": "an error in a change of 76%, against a bar of 3.5% and 18% for predicting no change"}}, "atoms_in_the_cell": {"B": 64, "C": 18, "H": 8, "N": 16}, "density_g_per_cm3": 2.468, "youngs_modulus_gpa": 343.604, "mean_coordination": 4.296, "mean_bond_length_angstrom": 1.66, "formation_energy_ev_per_atom": -0.057, "pressure_gpa": 1.592, "bulk_modulus_gpa": 196.842, "shear_modulus_gpa": 142.094, "failures": [], "structure_from_the_learned_potential": {"cubic_cell_side_angstrom": 9.154, "positions_angstrom": {"B": [[0.022, 3.67, 7.35], [0.118, 6.757, 3.906], [2.443, 8.006, 7.24], [7.321, 3.352, 8.256], [3.668, 5.356, 8.106], [0.762, 7.17, 5.448], [3.877, 3.258, 0.196], [2.265, 4.129, 3.186], [6.21, 6.4, 3.888], [3.697, 0.384, 3.259], [4.016, 7.488, 6.291], [5.733, 7.756, 0.231], [6.722, 4.853, 2.922], [8.872, 2.428, 8.452], [7.678, 6.186, 8.059], [0.34, 2.616, 0.909], [4.838, 5.392, 1.264], [6.919, 6.69, 2.215], [8.283, 0.205, 6.973], [3.096, 5.095, 5.553], [7.435, 4.459, 6.06], [0.31, 6.966, 0.849], [5.302, 2.468, 6.156], [8.321, 6.268, 5.362], [8.669, 8.312, 3.224], [4.539, 5.924, 4.046], [3.156, 1.108, 8.179], [8.147, 1.794, 4.801], [7.82, 2.908, 0.666], [0.119, 5.437, 2.639], [5.786, 0.145, 2.129], [4.003, 6.969, 7.879], [4.655, 1.134, 1.383], [2.092, 0.925, 5.52], [6.125, 1.853, 4.694], [7.442, 1.463, 1.633], [8.928, 7.048, 6.867], [7.523, 4.87, 0.447], [6.276, 2.311, 0.134], [0.681, 0.058, 5.097], [8.042, 7.997, 8.038], [4.714, 0.973, 5.382], [5.645, 7.74, 6.998], [1.556, 5.525, 7.41], [6.351, 1.898, 7.507], [2.88, 2.636, 4.939], [8.941, 0.644, 2.291], [1.155, 8.052, 4.05], [4.98, 7.204, 3.041], [2.861, 7.964, 0.33], [6.114, 0.122, 4.128], [8.723, 3.296, 5.726], [5.8, 3.882, 5.331], [7.055, 2.725, 5.85], [6.658, 1.465, 3.14], [2.222, 1.691, 1.838], [2.466, 6.246, 2.029], [2.46, 3.186, 7.238], [8.561, 3.116, 2.331], [4.688, 1.02, 7.212], [1.172, 3.349, 8.776], [8.583, 4.585, 4.641], [7.9, 8.875, 1.209], [0.806, 0.257, 9.058]], "C": [[8.829, 5.64, 0.027], [6.604, 7.452, 8.175], [8.268, 1.788, 3.116], [3.348, 1.16, 4.535], [5.679, 4.827, 4.114], [0.895, 1.169, 1.273], [6.946, 4.811, 7.562], [8.312, 0.317, 5.413], [0.66, 4.811, 8.373], [7.09, 7.136, 4.947], [2.693, 2.58, 8.616], [4.005, 6.167, 2.409], [4.915, 8.857, 6.274], [6.393, 5.34, 1.404], [1.33, 6.959, 6.894], [7.466, 8.525, 4.507], [8.563, 6.856, 2.437], [8.234, 4.395, 3.121]], "H": [[6.427, 7.149, 5.876], [5.865, 4.94, 7.583], [0.798, 1.356, 7.184], [3.561, 2.773, 2.776], [5.911, 2.495, 3.467], [2.237, 8.089, 3.527], [7.012, 0.825, 7.402], [2.419, 8.894, 6.274]], "N": [[3.749, 6.325, 5.281], [0.088, 1.05, 7.85], [4.943, 2.374, 0.712], [2.796, 4.06, 4.528], [1.556, 5.266, 2.616], [4.941, 8.662, 3.311], [3.362, 0.77, 1.912], [4.302, 7.68, 0.041], [2.295, 9.0, 8.507], [2.805, 4.667, 6.989], [4.089, 4.689, 0.132], [2.23, 2.288, 6.157], [1.897, 7.12, 1.033], [6.561, 8.176, 1.448], [8.868, 8.29, 0.178], [2.639, 2.967, 2.395]]}}, "structure_relaxed_by_dft": {"cubic_cell_side_angstrom": 9.154, "positions_angstrom": {"B": [[9.031, 3.616, 7.411], [0.472, 6.51, 3.746], [2.506, 7.878, 7.274], [7.299, 3.338, 8.289], [3.692, 5.402, 8.089], [0.823, 7.009, 5.452], [3.816, 3.325, 0.216], [2.194, 4.241, 3.241], [6.206, 6.479, 3.813], [3.69, 0.494, 3.233], [3.972, 7.557, 6.177], [5.781, 7.809, 0.219], [6.638, 4.837, 2.852], [8.775, 2.298, 8.454], [7.649, 6.225, 7.986], [0.272, 2.515, 0.862], [4.776, 5.502, 1.255], [6.919, 6.733, 2.158], [8.454, 0.03, 6.955], [3.086, 5.13, 5.591], [7.476, 4.454, 5.994], [0.326, 6.94, 0.852], [5.299, 2.541, 6.097], [8.348, 6.217, 5.258], [8.87, 8.21, 3.168], [4.513, 5.966, 3.993], [3.172, 1.105, 8.164], [8.372, 1.743, 4.905], [7.756, 2.496, 0.724], [9.102, 5.375, 2.429], [5.893, 0.219, 2.151], [4.027, 7.004, 7.841], [4.745, 1.256, 1.43], [2.028, 1.072, 5.46], [5.924, 1.861, 4.565], [7.413, 1.251, 2.03], [8.935, 6.981, 6.844], [7.418, 5.113, 0.32], [6.179, 2.584, 0.088], [0.778, 9.142, 5.158], [8.109, 7.937, 8.05], [4.503, 1.18, 5.423], [5.526, 7.833, 7.091], [1.529, 5.484, 7.431], [6.303, 2.026, 7.408], [2.792, 2.722, 4.938], [9.094, 0.565, 2.329], [1.245, 7.969, 4.107], [4.939, 7.302, 3.043], [2.902, 7.928, 0.253], [5.697, 0.061, 4.608], [8.691, 3.233, 5.743], [5.815, 3.945, 5.245], [6.993, 2.717, 5.802], [7.05, 0.778, 3.715], [2.26, 1.792, 1.805], [2.448, 6.358, 2.062], [2.494, 3.208, 7.249], [8.326, 2.937, 2.414], [4.672, 1.135, 7.149], [1.099, 3.315, 8.842], [8.52, 4.495, 4.599], [7.993, 8.794, 1.29], [0.862, 0.244, 9.048]], "C": [[8.84, 5.596, 0.06], [6.617, 7.535, 8.123], [8.417, 1.648, 3.271], [3.225, 1.243, 4.5], [5.645, 4.895, 4.039], [0.958, 1.168, 1.277], [6.971, 4.851, 7.502], [8.404, 0.241, 5.464], [0.578, 4.757, 8.315], [7.164, 7.165, 4.823], [2.692, 2.582, 8.608], [3.955, 6.262, 2.425], [5.032, 8.843, 6.013], [6.334, 5.416, 1.354], [1.352, 6.892, 6.882], [7.654, 8.552, 4.424], [8.567, 6.819, 2.361], [8.152, 4.309, 3.069]], "H": [[6.628, 7.213, 5.798], [5.879, 4.941, 7.519], [0.816, 1.353, 7.18], [3.519, 2.976, 2.74], [5.526, 2.459, 3.612], [2.372, 8.037, 3.701], [6.897, 0.964, 7.451], [2.794, 8.497, 6.183]], "N": [[3.754, 6.337, 5.269], [0.125, 0.976, 7.83], [4.937, 2.497, 0.739], [2.725, 4.132, 4.563], [1.414, 5.448, 2.808], [4.954, 8.788, 3.332], [3.435, 0.918, 1.905], [4.358, 7.715, 0.048], [2.316, 8.991, 8.462], [2.798, 4.689, 7.017], [4.019, 4.763, 0.155], [2.157, 2.357, 6.173], [1.908, 7.096, 0.982], [6.583, 8.19, 1.424], [8.906, 8.272, 0.185], [2.576, 3.123, 2.375]]}}, "run_times": ["melt and quenches on learned NEPs in LAMMPS, and an anneal on PET-MAD-S 1.6, 6 runs (106 to 108 atoms): 6,248 to 6,884 s each on 4 vCPUs (AMD EPYC).", "r²SCAN+rVV10 relaxation in VASP, 6 runs (106 to 108 atoms): 292 to 818 s each on 16 vCPUs (AMD EPYC, Intel Xeon).", "r²SCAN response to a field in VASP, 3 runs (106 atoms): 337 to 850 s each on 16 vCPUs (AMD EPYC, Intel Xeon).", "r²SCAN+rVV10 force constants in VASP, 3 runs (106 atoms): 313 to 718 s each on 16 vCPUs (AMD EPYC).", "r²SCAN+rVV10 elastic constants in VASP, 6 runs (106 to 108 atoms): 606 to 955 s each on 16 vCPUs (AMD EPYC).", "HSE06 levels in VASP, 4 runs (106 atoms): 42 to 83 s each on 16 vCPUs (AMD EPYC).", "r²SCAN optical spectrum in VASP, 4 runs (106 atoms): 166 to 230 s each on 16 vCPUs (AMD EPYC, Intel Xeon).", "r²SCAN response to a field in VASP, with no result: 4,113 s on 16 vCPUs (AMD EPYC)."]}